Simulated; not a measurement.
{"formula": "Mn2RuGe", "space_group": "F-43m", "property": "plasma frequency and Fermi velocity", "method": {"name": "r²SCAN", "program": "The DFT code and BoltzTraP2 26.3.1", "known_error": "In our tests on 28 metals, its plasma frequencies missed the measured ones by 13% in the median and were mostly too high, most of all in the magnets Fe and FeSn, at 1.7 and 2.6 times the measured."}, "notes": ["BoltzTraP2 interpolated the bands from 213 irreducible k-points. The sums over the Fermi surface are at 300 K, without spin–orbit coupling. The plasma frequency is Drude's, unscreened. All electrons are taken to have one mean free path λ, which isn't calculated. Correlations that make electrons heavier are left out.", "These are the figures of the magnetic order that is given, and can change much with that order.", "The remaining notes are on the crystal's structure and ground state.", "r²SCAN can give a metal moments that are too large, or that the real one lacks, and can choose the wrong order.", "r²SCAN's large moments on Mn made several metals' volumes over 5% too large in our tests."], "caution": "The crystal's structure or ground state is in some doubt; see the notes after the results.", "values": {"plasma_frequency_eV": 2.73, "rms_fermi_velocity_1e5_m_per_s": 2.38, "resistivity_times_mean_free_path_1e-16_ohm_m2": 17.5}, "structure": {"cell": {"a": 6.002}, "sites": [["Mn", "4a", 0, 0, 0], ["Mn", "4c", 0.25, 0.25, 0.25], ["Ru", "4b", 0.5, 0.5, 0.5], ["Ge", "4d", 0.75, 0.75, 0.75]], "relaxed_in": "r²SCAN", "starting_structure": "a calculated one from the Materials Project"}, "ground_state": {"method": "r²SCAN", "program": "dft", "energy_above_hull_meV_per_atom": 35, "magnetic_order": "antiferromagnetic"}, "notes_on_the_results": {"notes": ["On their own k-mesh, these sums have 0.68 states per eV and atom at the Fermi level.", "The remaining notes are on the crystal's structure and ground state.", "In its magnetic order, a distortion strains the crystal by up to 0.6% and shifts atoms by up to 0.04 Å, which is averaged out in the structure that is given."]}, "run_times": {"this_property": ["r²SCAN single point with band energies, 3 runs (8 atoms, 864 k-points, spin-polarised): from 14 s (bands at 98 k-points) to 30 s (bands at 320 k-points) on 16 vCPUs (AMD EPYC), summing to 68 s.", "BoltzTraP2, band interpolation and Boltzmann transport, 2 runs (8 atoms, 10 bands): 5 s (98 irreducible k-points) and 5 s (213 irreducible k-points) on 4 vCPUs (AMD EPYC).", "Together these used 19 vCPU-minutes."]}}